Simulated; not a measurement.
{"formula": "Gd2SeCl4", "space_group": "C2/c", "property": "altermagnetism and spin splitting", "method": {"name": "r²SCAN", "program": "dft", "known_error": "Its classing of a given order agreed with a second analysis for all 137 antiferromagnets in our tests, so it is as sure as the calculated order and structure."}, "notes": ["These values belong to the calculated collinear order, which may well not be the real one, and another order would have others.", "The remaining notes are on the crystal's structure and ground state.", "The gap of a halide in r²SCAN is typically 25 to 35% too narrow, by our tests.", "r²SCAN can choose the wrong magnetic order, or give one to a crystal that really has none."], "caution": "Some of these results are doubtful; see the notes after them.", "values": {"is_altermagnet": false, "largest_spin_moment_within_a_sphere_μB": 6.97, "best_other_order_less_best_altermagnet_meV_per_magnetic_atom": 0.0}, "structure": {"cell": {"a": 15.639, "b": 6.415, "c": 7.042, "beta": 97.63}, "sites": [["Gd", "8f", 0.1129, 0.2095, 0.0824], ["Se", "4e", 0, 0.9298, 0.25], ["Cl", "8f", 0.092, 0.4082, 0.4155], ["Cl", "8f", 0.2198, 0.0772, 0.8235]], "relaxed_in": "r²SCAN", "starting_structure": "a calculated one from the Open Quantum Materials Database"}, "ground_state": {"method": "r²SCAN", "program": "dft", "energy_above_hull_meV_per_atom": 7, "magnetic_order": "antiferromagnetic", "kind_of_order_is_decided_in_this_method": false}, "notes_on_the_results": {"notes": ["In the calculated order, spins are parallel out to 4.43 Å, and opposed in all of the Gd–Gd pairs at 4.47 Å and in all at 4.50 Å. The real crystal's pattern can be another.", "It isn't an altermagnet, since an inversion takes one spin's atoms to the other's, which makes the two spins' bands the same at every k-point. Of the orders that were searched, the best altermagnet lies within 0.5 meV per Gd of it, which is too close to rank. That compares the best order of each sort on the structure and k-points of the search's rougher runs, and so leaves out what each gains by relaxing.", "The remaining notes are on the crystal's structure and ground state.", "The magnetic order is undecided, since the lowest states are too close to rank with confidence."]}}